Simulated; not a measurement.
{"formula": "Fe2Mo3O8", "space_group": "Cmc2_1", "property": "effective masses", "method": {"name": "r²SCAN+U without spin–orbit coupling or phonons, as the bare bands' conductivity masses, averaged over each edge's carriers at 300 K", "program": "The DFT code and BoltzTraP2 26.3.1"}, "notes": ["A carrier's mass is the harmonic mean over directions.", "The distance to the next band is the least at one k-point, among the states within 0.1 eV of the edge.", "The moments are held in their order, which a real crystal may have lost at 300 K. Another order, even of nearly the same energy, can halve or double a heavy mass.", "Values are capped at 50 mₑ. A heavier mass is only rough, and the interpolation's noise can make it far too light.", "These masses can depend strongly on the U, and with the same U two codes differed by a quarter in one of our tests. Real carriers in such a crystal may hop as small polarons, which are left out.", "Coordinates of k are in the reciprocal axes of the conventional cell.", "The remaining notes are on the crystal's structure and ground state.", "In our tests on oxides, the gap in r²SCAN with a U missed measured ones by 0.5 eV on average, and was about as often too wide as too narrow.", "r²SCAN+U can choose the wrong magnetic order, or give one to a crystal that really has none.", "With a U, an order of the d orbitals can distort a crystal far more than it really does.", "A U works against bonds between atoms of Mo or W, and favours moments in their place: in our tests with r²SCAN, it removed the pairs of MoO₂'s measured structure, and took the real La₂Mo₂O₇ from 9 to 67 meV per atom above the hull. This crystal has such bonds, so its energy above the hull is probably too high."], "caution": "Some of these results are doubtful; see the notes after them.", "values": {"electron_mass_mₑ": 11, "electron_masses_by_direction_mₑ": {"along b": 7.5, "along a": 13, "along c": 21}, "electron_density_of_states_mass_mₑ": 14, "effective_density_of_conduction_states_at_300_K_per_cm3": 1.3e+21, "conduction_bottom_at": "Γ", "distance_to_the_next_conduction_band_of_its_spin_eV": 0.03, "hole_mass_mₑ": 18, "hole_masses_by_direction_mₑ": {"along a": 12, "along b": 15, "along c": "over 50"}, "hole_density_of_states_mass_mₑ": 14, "effective_density_of_valence_states_at_300_K_per_cm3": 1.4e+21, "valence_top_at": "near k = (0.27, 0, 0)", "distance_to_the_next_valence_band_of_its_spin_eV": 0.0}, "structure": {"cell": {"a": 5.778, "b": 10.014, "c": 10.13}, "sites": [["Fe", "4a", 0, 0.1684, 0], ["Fe", "4a", 0, 0.1685, 0.4403], ["Mo", "4a", 0, 0.3548, 0.7371], ["Mo", "8b", 0.2182, 0.4275, 0.2373], ["O", "4a", 0, 0.0152, 0.8528], ["O", "4a", 0, 0.1654, 0.6345], ["O", "4a", 0, 0.3333, 0.1218], ["O", "4a", 0, 0.4996, 0.3775], ["O", "8b", 0.2342, 0.2449, 0.8471], ["O", "8b", 0.2496, 0.0826, 0.1229]], "relaxed_in": "r²SCAN+U (U = 2.5 eV on Fe and 2.7 eV on Mo)", "starting_structure": "a measured one from the Crystallography Open Database"}, "ground_state": {"method": "r²SCAN+U", "program": "dft", "energy_above_hull_meV_per_atom": 94, "magnetic_order": "antiferromagnetic"}, "notes_on_the_results": {"notes": ["Holes, whose edge lies at a point near k = (0.27, 0, 0): 11.6 mₑ along a, 14.6 along b and 99 along c, with a harmonic mean of 18.2. Their density-of-states mass, with all bands and valleys, is 14.4 mₑ. At the edge's own wavevector, the next band of its spin lies 0.12 eV lower. Among the states within 0.1 eV of the edge, that vertical distance falls to zero.", "HSE06 puts the conduction bottom at zone-boundary point k = (0.5, 0.5, 0.5), so the electrons' masses may differ from these.", "The remaining notes are on the crystal's structure and ground state.", "The crystal's structure is within 0.1 Å of space group P6_3mc.", "The crystal's relaxation began in space group P6_3mc with 26 atoms in the primitive cell, and didn't keep that symmetry.", "Started from a learned potential's guess instead, DFT relaxes the crystal into another form, with space group Cmc2_1 and 12.08 Å³ per atom, which is 5 meV per atom lower, and which the energy above the hull doesn't count."], "on_the_method": {"known_error": "We have no test on magnets or on bands as narrow as its electrons' and holes', whose masses depend strongly on the functional and the U, and whose real carriers often hop as small polarons."}}, "run_times": {"this_property": ["r²SCAN+U single point with band energies, 5 runs (26 atoms, 144 k-points, spin-polarised): from 48 s (bands at 1 k-point) to 3.1 min (bands at 320 k-points) on 16 vCPUs (AMD EPYC), summing to 11 min.", "BoltzTraP2, band interpolation and Boltzmann transport (26 atoms, 16 bands, 308 irreducible k-points): 6 s on 4 vCPUs (Intel Xeon).", "Together these used 2.9 vCPU-hours."]}}